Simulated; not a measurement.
{"formula": "Sc2MgIr", "space_group": "P4/mmm", "property": "Bader charges", "method": {"name": "r²SCAN, with Bader's analysis of the density", "program": "our DFT code", "known_error": "In our tests on over 100 crystals, our DFT code's and VASP's mean charges of an element differed by 0.01 e in the median, and by about 0.3 e at most, in perchlorates, where our DFT code's match a calculation with all the electrons."}, "notes": ["A Bader charge is not an oxidation state: in a salt it's usually smaller, and in an alloy it also counts how the atoms share the space.", "Our own script averages the atoms' charges, and gives any maximum of the density on a bond between two like atoms of a non-metal or metalloid to those atoms.", "Electrons between the atoms, as in an electride, count as an atom's unless the density has a maximum there.", "The values leave out spin–orbit coupling."], "caution": "Some of these results are doubtful; see the notes after them.", "structure": {"cell": {"a": 3.283, "c": 7.384}, "sites": [["Sc", "2g", 0, 0, 0.2906], ["Mg", "1c", 0.5, 0.5, 0], ["Ir", "1d", 0.5, 0.5, 0.5]], "relaxed_in": "r²SCAN", "starting_structure": "a calculated one from the Alexandria database"}, "values": {"mean_charges_e": {"Sc": 1.42, "Mg": null, "Ir": -2.64}, "mean_basin_volumes_Å3": {"Sc": 12.6, "Mg": 20.2, "Ir": 32.2}, "electrons_outside_the_atoms_per_formula_unit": null}, "ground_state": {"method": "r²SCAN", "program": "our DFT code", "energy_above_hull_meV_per_atom": 51, "magnetic_order": "none"}, "notes_on_the_results": {"notes": ["The density has maxima away from the nuclei, whose 0.22 electrons per formula unit belong to no atom.", "Some are so faint that a small change of the density could remove them. Mg has +0.02 e with them and about −0.20 without, so its charge is not settled.", "The basins leave out 3% of the cell, where the density is under 0.001 electrons per bohr³ or belongs to no atom."]}, "run_times": {"this_property": ["Our DFT code, r²SCAN single point with Bader charges (4 atoms, 2,700 k-points): 19 s on 4 vCPUs (AMD EPYC)."]}}